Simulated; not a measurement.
{"title": "C (adatom) + Si (top layer) → C (top layer) + Si (adatom), on Si₀.₅Ge₀.₅(001)-2×1, strained to the lattice of Si (−2.0%), with its path", "sort": "an adatom's exchange into the top layer", "process": "epitaxy on Si₀.₅Ge₀.₅ from the vapour, or its doping, pretreatment or contamination", "equation": "C (adatom) + Si (top layer) → C (top layer) + Si (adatom)", "surface": "Si₀.₅Ge₀.₅(001)-2×1, strained to the lattice of Si (−2.0%): rows of dimers, eight to a cell. It is clean. Before the step it holds one adatom, in the lowest place that was found outside the top layer. The displaced atom ends wherever the lowest path that was found leaves it, which needn't be its own lowest place.", "series": [{"series": "an adatom's exchange into the top layer, as the crystal changes (dopant: C; face: (001)-2×1; cover: none; strain: that of growth on Si)", "what_changes": "the crystal", "here": "Si₀.₅Ge₀.₅"}, {"series": "an adatom's exchange into the top layer, as the dopant changes (crystal: Si₀.₅Ge₀.₅; face: (001)-2×1; cover: none; strain: that of growth on Si)", "what_changes": "the dopant", "here": "C"}], "method": {"slab": "The slab has 7 atomic layers, and was built, before its strain, at the weighted mean of the r²SCAN+rVV10 lattice constants of Si and Ge. Its atoms are in one fixed random arrangement, apart from the site's, and other arrangements would give other values. Its lowest two layers are held, as is the underside's ending of H. The top's reconstruction and cover were chosen, and weren't tested against others. For this record DFT relaxed all but the 64 held atoms of the slab's 145 (Ge₅₅Si₅₇CH₃₂), in a periodic cell of 15.37 by 15.37 Å at 90° (2.36 nm²) that is 22.5 Å high.", "dft": "Plane-wave PAW DFT in our DFT code, with a cutoff of 510 eV (around which the plane waves fade out), the single k-point (0.25, 0.25), Gaussian smearing of 0.02 eV and a dipole correction. Structures were converged on r²SCAN+rVV10's own forces, to 0.03 eV/Å unless a doubt says otherwise, by our optimiser, in which a learned potential only chooses the next point. Each energy is then a single point with a search for lower electronic states, magnetic ones included. The values in HSE06-D3(BJ), rev-vdW-DF2 and RPBE are such single points on r²SCAN+rVV10's structures, and not those methods' own minima or saddles. RPBE has no dispersion term, so can put a state that dispersion binds, as it does a large adsorbed molecule, far too high.", "search": "Paths were searched with the potential PET-MAD (PET-MAD-S 1.6, learned from r²SCAN without spin), with D3(BJ) added. It relaxed 28 chains of images to 7 given ends, and found 28 paths, repeats included. 4 of the lowest paths were then tried in DFT. The record gives one that runs downhill from the gas if there is one, and otherwise the lowest, preferring those without side reactions. Each saddle has a negative curvature in DFT, and was followed down on both sides. A lower path, or another reaction altogether, may exist.", "zero_point_terms": "They are harmonic, from the vibrations of 6 atoms at and around the reacting bonds, with all the others held. Each is for r²SCAN+rVV10's own states, and needn't suit a method whose value is between others.", "warnings": "The optimiser's points go through the program's interface for dynamics, which can warn of a trajectory's energy whenever the search jumps to an unrelated structure. A real change of electronic state at a given structure shows against its single point, and is then listed as a doubt."}, "known_errors": ["This sort of step hasn't been checked against measurements. Where 17 of our saddles' energies from the gas were set against experiments, mostly for small molecules on silicon and metals, r²SCAN+rVV10 was off by 0.38 eV on average (70% of their mean size), and too low in 16. On the same structures the error was 0.30 eV (55%) in rev-vdW-DF2, 0.28 eV (51%) in RPBE.", "In 94 random steps of this kind, a second search with two to four times the tries found a path more than 0.1 eV lower, or one with no barrier, in 6, where barriers averaged 1.0 eV. Six slower ones hadn't ended, and neither search can find a mechanism that wasn't among its routes.", "On our structures, mostly of non-metals, VASP's single points repeated 133 of r²SCAN+rVV10's barriers to 0.008 eV on average (1% of their mean size), and 159 reaction energies to 0.012 eV (1%). A finer k-mesh moved such values by under 0.01 eV on average (under 1%), and by 0.17 eV at most.", "Energies are electronic ones, extrapolated to no smearing, with no zero-point, thermal or entropy terms and no spin–orbit coupling. They hold for this slab and coverage, and the slab's size wasn't varied for this case."], "doubts": ["Some of these results are doubtful; see the notes after them."], "reacting_bonds": {"site_and_mechanism": "the C adatom takes a top Si atom's place, and pushes it out onto the surface"}, "outcome": "Three saddles were found on the path.", "values": [{"quantity": "barrier", "definition": "The energy of saddle 1 less that of the surface before the step. It's the path's largest rise from a minimum to a later saddle.", "eV": {"r²SCAN+rVV10": 1.08, "HSE06-D3(BJ)": 1.01, "rev-vdW-DF2": 0.94, "RPBE": 0.95}, "agreement": "The slab's 3 methods with dispersion span 0.14 eV, or 13% of r²SCAN+rVV10's value.", "zero_point_term_to_add_eV": {"r²SCAN+rVV10": -0.03}}, {"quantity": "reverse barrier", "definition": "The energy of saddle 1 less that of the path's end. It's the largest such rise on the way back from the path's end.", "eV": {"r²SCAN+rVV10": 1.31, "HSE06-D3(BJ)": 1.39, "rev-vdW-DF2": 1.33, "RPBE": 1.32}, "agreement": "The slab's 3 methods with dispersion span 0.08 eV, or 6% of r²SCAN+rVV10's value.", "zero_point_term_to_add_eV": {"r²SCAN+rVV10": -0.02}}, {"quantity": "reaction energy", "definition": "The energy of the path's end less that of the surface before the step. It's negative where the step releases energy. The product is the minimum in which this path ends, and may not be the lowest.", "eV": {"r²SCAN+rVV10": -0.23, "HSE06-D3(BJ)": -0.38, "rev-vdW-DF2": -0.39, "RPBE": -0.37}, "agreement": "The slab's 3 methods with dispersion agree on the sign, and span 0.16 eV, or 70% of r²SCAN+rVV10's value. RPBE, without dispersion, has the same sign as r²SCAN+rVV10.", "zero_point_term_to_add_eV": {"r²SCAN+rVV10": -0.02}}], "rate_constants": {"about": "log₁₀ of rates in s⁻¹ over one saddle at one site, by harmonic transition-state theory. Each takes its method's energies, and r²SCAN+rVV10's quantum vibrations of the atoms that the zero-point terms cover, with those under 50 cm⁻¹ raised to that. The spread is that of the methods with dispersion. It isn't the whole error, since tunnelling, other paths, anharmonic motion and the other atoms' entropy are left out. None is given where a barrier is too low for the theory, or from a molecule that the method binds by under 3kT. They haven't been checked against measurements, and aren't rates of growth or etching.", "tables": [{"of": "From the surface before the step over saddle 1.", "rates": [{"celsius": 400, "log10_per_second": {"r²SCAN+rVV10": 5.1, "HSE06-D3(BJ)": 5.7, "rev-vdW-DF2": 6.2, "RPBE": 6.1}, "spread_in_decades": 1.1}, {"celsius": 600, "log10_per_second": {"r²SCAN+rVV10": 7.0, "HSE06-D3(BJ)": 7.4, "rev-vdW-DF2": 7.8, "RPBE": 7.7}, "spread_in_decades": 0.8}, {"celsius": 800, "log10_per_second": {"r²SCAN+rVV10": 8.1, "HSE06-D3(BJ)": 8.5, "rev-vdW-DF2": 8.8, "RPBE": 8.7}, "spread_in_decades": 0.7}, {"celsius": 1000, "log10_per_second": {"r²SCAN+rVV10": 8.9, "HSE06-D3(BJ)": 9.2, "rev-vdW-DF2": 9.5, "RPBE": 9.4}, "spread_in_decades": 0.6}]}, {"of": "Backwards from the path's end over saddle 1.", "rates": [{"celsius": 400, "log10_per_second": {"r²SCAN+rVV10": 2.9, "HSE06-D3(BJ)": 2.3, "rev-vdW-DF2": 2.7, "RPBE": 2.8}, "spread_in_decades": 0.6}, {"celsius": 600, "log10_per_second": {"r²SCAN+rVV10": 5.1, "HSE06-D3(BJ)": 4.7, "rev-vdW-DF2": 5.0, "RPBE": 5.0}, "spread_in_decades": 0.4}, {"celsius": 800, "log10_per_second": {"r²SCAN+rVV10": 6.5, "HSE06-D3(BJ)": 6.2, "rev-vdW-DF2": 6.4, "RPBE": 6.5}, "spread_in_decades": 0.3}, {"celsius": 1000, "log10_per_second": {"r²SCAN+rVV10": 7.5, "HSE06-D3(BJ)": 7.2, "rev-vdW-DF2": 7.4, "RPBE": 7.4}, "spread_in_decades": 0.3}]}]}, "notes": ["Some of this surface's bare mixed dimers have Si up, as a row's tilts were started alternating. ", "HSE06-D3(BJ)'s values are less sure, since the program warned of the surface before the step, saddle 1, intermediate 1, saddle 2, intermediate 2, saddle 3 and the path's end (dispersion reference change)."], "states": {"about": "All of these are r²SCAN+rVV10's, unless a key names another method. An atom's number is its place in the cell, and a bonded neighbour is any atom within about 1.3 times the sum of the covalent radii, which at a saddle can be a mere contact. Energies count from the surface before the step, with any arriving gas far away. An imaginary wavenumber is from DFT's curvature along a direction that the optimiser's model gave, so its size is a lower limit. Bader's charges are left out where their basins were doubtful, and on a slab with covalent bonds between like atoms, where their signs can mislead. Löwdin's are on another scale, and are too positive by the electrons that their orbitals miss, as their mean shows. A slab's gap and edges are those of the whole thin slab at its k-points, surface states and underside included, so they aren't the material's own. Those points omit Γ, so they can overstate even the slab's gap, and serve only to compare states. The dipole is the whole cell's, and is positive where its positive end is on top.", "in_order": [{"state": "the surface before the step", "is": "a minimum", "energy_eV": 0.0, "bonded_neighbours_Å": {"C145": "Si15 1.79, Si11 1.81, Si27 1.85", "Si15": "C145 1.79, Si31 2.45, Si27 2.53, Ge16 2.48"}, "loewdin_charges_e": {"C145": -0.83, "Si15": 0.49, "mean of all atoms": 0.04}, "gap_eV": {"r²SCAN+rVV10": 0.65, "HSE06-D3(BJ)": 1.01}, "band_edges_from_the_vacuum_eV": {"r²SCAN+rVV10": {"highest_filled": -5.17, "lowest_empty": -4.51}, "HSE06-D3(BJ)": {"highest_filled": -5.29, "lowest_empty": -4.28}}, "dipole_e_Å": -0.23}, {"state": "the path's start", "is": "a minimum", "energy_eV": 0.0}, {"state": "saddle 1", "is": "a saddle", "energy_eV": 1.08, "imaginary_wavenumber_per_cm": 117, "bonded_neighbours_Å": {"C145": "Si15 1.74, Si27 1.80", "Si15": "C145 1.74, Si31 2.42, Ge16 2.42"}, "loewdin_charges_e": {"C145": -0.63, "Si15": 0.52, "mean of all atoms": 0.04}, "gap_eV": {"r²SCAN+rVV10": 0.8, "HSE06-D3(BJ)": 1.18}, "dipole_e_Å": -0.29, "other_bonds_since_the_reactants": "Si11–C145 parted"}, {"state": "intermediate 1", "is": "a minimum", "energy_eV": -0.21, "bonded_neighbours_Å": {"C145": "Si15 1.73, Si27 1.87, Si31 1.88", "Si15": "C145 1.73, Ge16 2.31, Ge28 2.92, Ge32 2.93"}, "loewdin_charges_e": {"C145": -0.9, "Si15": 0.62, "mean of all atoms": 0.04}, "gap_eV": {"r²SCAN+rVV10": 0.73, "HSE06-D3(BJ)": 1.09}, "dipole_e_Å": -0.19, "other_bonds_since_the_reactants": "Si15–Ge32 and Si31–C145 formed, and Si11–C145 parted"}, {"state": "saddle 2", "is": "a saddle", "energy_eV": -0.13, "imaginary_wavenumber_per_cm": 68, "bonded_neighbours_Å": {"C145": "Si15 1.74, Si27 1.86, Si31 1.88", "Si15": "C145 1.74, Ge16 2.44"}, "loewdin_charges_e": {"C145": -0.84, "Si15": 0.57, "mean of all atoms": 0.04}, "gap_eV": {"r²SCAN+rVV10": 0.74, "HSE06-D3(BJ)": 1.08}, "dipole_e_Å": -0.2, "other_bonds_since_the_reactants": "Si31–C145 formed, and Si11–C145 and Si15–Si27 parted"}, {"state": "intermediate 2", "is": "a minimum", "energy_eV": -0.21, "bonded_neighbours_Å": {"C145": "Si15 1.76, Si27 1.85, Si31 1.88", "Si15": "C145 1.76, Ge16 2.55, Si3 2.69"}, "loewdin_charges_e": {"C145": -0.82, "Si15": 0.48, "mean of all atoms": 0.04}, "gap_eV": {"r²SCAN+rVV10": 0.6, "HSE06-D3(BJ)": 0.93}, "dipole_e_Å": -0.2, "other_bonds_since_the_reactants": "Si3–Si15 and Si31–C145 formed, and Si11–C145 and Si15–Si27 parted"}, {"state": "saddle 3", "is": "a saddle", "energy_eV": -0.2, "imaginary_wavenumber_per_cm": 23, "bonded_neighbours_Å": {"C145": "Si15 1.77, Si27 1.86, Si31 1.89", "Si15": "C145 1.77, Ge16 2.58, Si3 2.74"}, "loewdin_charges_e": {"C145": -0.78, "Si15": 0.45, "mean of all atoms": 0.04}, "gap_eV": {"r²SCAN+rVV10": 0.57, "HSE06-D3(BJ)": 0.93}, "dipole_e_Å": -0.21, "other_bonds_since_the_reactants": "Si3–Si15 and Si31–C145 formed, and Si11–C145 and Si15–Si27 parted"}, {"state": "the path's end", "is": "a minimum", "energy_eV": -0.23, "bonded_neighbours_Å": {"C145": "Si15 1.79, Si27 1.88, Si31 1.90", "Si15": "C145 1.79, Ge16 2.58, Si3 2.84"}, "loewdin_charges_e": {"C145": -0.78, "Si15": 0.45, "mean of all atoms": 0.04}, "gap_eV": {"r²SCAN+rVV10": 0.54, "HSE06-D3(BJ)": 0.91}, "dipole_e_Å": -0.19, "other_bonds_since_the_reactants": "Si3–Si15 and Si31–C145 formed, and Si11–C145 and Si15–Si27 parted"}]}, "structures": {"about": "Positions in Å of the reacting groups and the atoms that hold them, with the vacuum along +z. The slab is periodic in its plane, so two bonded atoms may be printed a cell apart. The minima and saddles are r²SCAN+rVV10's.", "the path's start": "Si3 8.29 15.19 15.58; Si11 8.61 8.03 15.42; Si15 8.79 11.31 15.33; Ge16 11.22 11.56 15.76; Si27 7.76 9.61 13.76; Si31 7.88 13.26 14.16; C145 8.00 9.72 15.59", "saddle 1": "Si3 8.30 15.30 15.62; Si11 8.31 7.90 15.63; Si15 9.05 11.75 15.35; Ge16 11.44 11.67 15.76; Si27 7.73 9.53 13.95; Si31 7.96 13.50 14.08; C145 7.70 10.66 15.35", "saddle 2": "Si3 8.34 15.02 15.49; Si11 8.35 7.96 15.50; Si15 9.36 11.90 15.87; Ge16 11.78 11.65 15.75; Si27 7.84 9.81 14.05; Si31 7.84 13.22 13.95; C145 8.12 11.53 14.71", "saddle 3": "Si3 8.33 14.97 15.57; Si11 8.33 7.95 15.53; Si15 8.81 12.34 16.17; Ge16 11.27 11.69 15.71; Si27 7.86 9.83 14.08; Si31 7.88 13.20 13.91; C145 8.07 11.54 14.79", "the path's end": "Si3 8.29 15.04 15.58; Si11 8.32 7.96 15.55; Si15 8.54 12.33 16.38; Ge16 10.87 11.59 15.56; Si27 7.91 9.84 14.07; Si31 7.91 13.21 13.94; C145 8.15 11.55 14.82"}, "notes_on_the_results": {"doubts": ["A bare Si–Ge dimer tilts the other way in one of the two states of the reverse barrier. "]}, "run_times": ["relaxations with the learned potential PET-MAD and D3(BJ), 5 runs (145 atoms): 65 to 892 s each on 8 vCPUs (AMD EPYC).", "r²SCAN+rVV10 relaxation in our DFT code, with the learned potential PET-MAD choosing the steps, 10 runs (145 atoms): 92 to 246 s each on 16 vCPUs (AMD EPYC, Intel Xeon).", "r²SCAN+rVV10 single point in our DFT code, with a search for lower electronic states, 17 runs (145 atoms): 166 to 1,908 s each on 16 vCPUs (AMD EPYC, Intel Xeon).", "search for the step's paths with the learned potential PET-MAD and D3(BJ) (145 atoms): 3,513 s on 16 vCPUs (AMD EPYC).", "r²SCAN+rVV10 search for saddles and their ends in our DFT code, with the learned potential PET-MAD choosing the steps (145 atoms): 6,834 s on 16 vCPUs (Intel Xeon).", "rev-vdW-DF2 single point in our DFT code, with a search for lower electronic states (145 atoms): 117 s on 16 vCPUs (AMD EPYC).", "RPBE single point in our DFT code, with a search for lower electronic states (145 atoms): 98 s on 16 vCPUs (AMD EPYC).", "HSE06-D3(BJ) single point in our DFT code, with a search for lower electronic states (145 atoms): 30 s on one H200.", "rev-vdW-DF2 single points on 6 structures in our DFT code, with a search for lower electronic states (145 atoms): 625 s on 16 vCPUs (AMD EPYC).", "RPBE single points on 6 structures in our DFT code, with a search for lower electronic states (145 atoms): 742 s on 16 vCPUs (Intel Xeon).", "HSE06-D3(BJ) single points on 6 structures in our DFT code, with a search for lower electronic states (145 atoms): 6,706 s on 16 vCPUs (AMD EPYC).", "r²SCAN+rVV10 force constants by finite differences in our DFT code, 7 runs (145 atoms): 611 to 2,692 s each on 16 vCPUs (AMD EPYC, Intel Xeon)."]}